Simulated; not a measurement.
{"formula": "CsK3Tl2Cl6", "space_group": "C2/m", "property": "orbital make-up of the electronic states", "method": {"name": "r²SCAN+rVV10, with Löwdin's projections of the states", "program": "our DFT code", "known_error": "In our tests on 61 crystals, our DFT code and VASP agreed within 0.05 eV on a centre and 1 point on a share nine times in ten, but another choice of orbitals often changes a share by 10 to 60% of itself, and typically moves a centre by 0.1 eV, or by 0.3 for an early metal's d and 0.7 for a metal's p."}, "notes": ["Our DFT code projects the states on free atoms' orbitals, made orthogonal by Löwdin's method, and our own script averages over energy, so counts and shares are approximate.", "A shell's centre is the mean energy of the middle 80% of its filled states, over all its element's atoms, and its marks are the means around their 10% and 90% points. Its count includes its share of the bonds, so a formally empty shell has one too.", "Energies are from the valence-band top, and states are counted down to −17 eV. A shell may have gaps between its marks, so its centre is a mean and needn't be a level. Weight in a distant band can pull a mark far out, and the centre too.", "The shares of the highest filled and the lowest empty state are means over any states that are degenerate with them. Those within 0.3 eV can differ, since a flatter band nearby can outweigh that state.", "The rest of the states lies in shells that aren't named, such as most elements' outer s, or in no orbital, as between the atoms. Most metals' empty p shells aren't projected on, so their neighbours' counts and shares take in part of that weight.", "The empty d shell of Cs isn't projected on, so the other atoms' shares take in part of that weight.", "These states are calculated without spin–orbit coupling, which would split Cs 5p and Tl 6p.", "The remaining notes are on the crystal's structure and ground state.", "Without spin–orbit coupling, the gap in r²SCAN+rVV10 of a halide of Tl or Pb is typically about 10% too narrow.", "With spin–orbit coupling a gap in r²SCAN+rVV10 is usually too narrow, so it needn't be nearer the real one than the gap without."], "values": {"filled_shells": {"Cs 5p": {"electrons_per_atom": 6.0, "centre_eV": -6.47, "lower_mark_eV": -6.6, "upper_mark_eV": -5.9}, "K 3p": {"electrons_per_atom": 6.0, "centre_eV": -11.61, "lower_mark_eV": -11.7, "upper_mark_eV": -11.4}, "Tl 6s": {"electrons_per_atom": 1.9, "centre_eV": -2.94, "lower_mark_eV": -4.0, "upper_mark_eV": -0.1}, "Tl 6p": {"electrons_per_atom": 0.7, "centre_eV": null, "lower_mark_eV": null, "upper_mark_eV": -1.3}, "Cl 3p": {"electrons_per_atom": 5.7, "centre_eV": -1.26, "lower_mark_eV": -2.0, "upper_mark_eV": -0.6}}, "shares_within_0.3_eV_of_the_valence_band_top_percent": {"Cl 3p": 70, "Tl 6s": 28, "the rest": 2}, "shares_within_0.3_eV_of_the_conduction_band_bottom_percent": {"Tl 6p": 73, "Cl 3p": 10, "the rest": 17}, "shares_of_the_highest_filled_state_percent": {"Cl 3p": 74, "Tl 6s": 24, "the rest": 2}, "shares_of_the_lowest_empty_state_percent": {"Tl 6p": 66, "Cl 3p": 9, "the rest": 24}}, "structure": {"cell": {"a": 19.821, "b": 4.481, "c": 9.128, "beta": 104.73}, "sites": [["Cs", "2a", 0, 0, 0], ["K", "2c", 0, 0, 0.5], ["K", "4i", 0.3337, 0, 0.1712], ["Tl", "4i", 0.3317, 0, 0.6661], ["Cl", "4i", 0.1663, 0, 0.585], ["Cl", "4i", 0.1745, 0, 0.0791], ["Cl", "4i", 0.4972, 0, 0.2717]], "relaxed_in": "r²SCAN+rVV10", "starting_structure": "a calculated one from the Alexandria database"}, "ground_state": {"method": "r²SCAN+rVV10", "program": "our DFT code", "energy_above_hull_meV_per_atom": 29, "magnetic_order": "none"}, "notes_on_the_results": {"notes": ["Part of Tl 6p lies far down, among the s bands, which pull its lower mark down to −13.6 eV, and can pull its centre too, which comes out at −3.69 eV, so neither is given as a value.", "The highest energy at which Cs 5p holds most of the states is −6.27 eV, and the next band begins 2.20 eV above that. The highest energy at which K 3p holds most of the states is −11.37 eV, and the next band begins 1.85 eV above that."]}, "run_times": {"this_property": ["Our DFT code, r²SCAN+rVV10 single point with density of states (12 atoms, 108 k-points, 1,183-point k-mesh for the density of states): 85 s on 16 vCPUs (Intel Xeon)."]}}